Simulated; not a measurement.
{"formula": "C24H16Br4Cu2FeN8", "space_group": "P-1", "property": "Bader charges", "method": {"name": "r²SCAN+rVV10, with Bader's analysis of the density", "program": "our DFT code", "known_error": "In our tests on over 100 crystals, our DFT code's and VASP's mean charges of an element differed by 0.01 e in the median, and by about 0.3 e at most, in perchlorates, where our DFT code's match a calculation with all the electrons."}, "notes": ["Sites are numbered by element in the order of the structure's list, and are given only where an element's atoms differ by 0.05 e or more.", "A Bader charge is not an oxidation state: in a salt it's usually smaller, and in an alloy it also counts how the atoms share the space.", "Our own script averages the atoms' charges, and gives any maximum of the density on a bond between two like atoms of a non-metal or metalloid to those atoms.", "The remaining notes are on the crystal's structure and ground state.", "r²SCAN+rVV10 puts Cu's and Ag's filled d levels too high, so such a compound's gap is typically 0.6 to 1.1 eV too narrow, and can close."], "caution": "The crystal's structure or ground state is in some doubt; see the notes after the results.", "structure": {"cell": {"a": 7.65, "b": 8.305, "c": 10.06, "alpha": 88.36, "beta": 90.59, "gamma": 89.23}, "sites": [["Cu", "2i", 0.506, 0.7118, 0.8185], ["Fe", "1a", 0, 0, 0], ["C", "2i", 0.0097, 0.4497, 0.7908], ["C", "2i", 0.0129, 0.674, 0.1161], ["C", "2i", 0.0558, 0.1331, 0.7315], ["C", "2i", 0.0624, 0.4133, 0.6636], ["C", "2i", 0.0834, 0.2523, 0.6348], ["C", "2i", 0.2979, 0.8102, 0.8727], ["C", "2i", 0.2814, 0.1857, 0.1477], ["C", "2i", 0.4133, 0.7259, 0.3775], ["C", "2i", 0.42, 0.5659, 0.3428], ["C", "2i", 0.458, 0.3634, 0.8585], ["C", "2i", 0.4674, 0.8462, 0.2897], ["C", "2i", 0.4683, 0.2009, 0.8319], ["N", "2i", 0.0118, 0.1699, 0.8561], ["N", "2i", 0.1835, 0.8831, 0.9193], ["N", "2i", 0.1674, 0.1152, 0.0991], ["N", "2i", 0.4854, 0.5212, 0.2261], ["H", "2i", 0.0131, 0.426, 0.183], ["H", "2i", 0.052, 0.6507, 0.0156], ["H", "2i", 0.0722, 0.0068, 0.7112], ["H", "2i", 0.0874, 0.508, 0.5904], ["H", "2i", 0.3727, 0.4711, 0.4087], ["H", "2i", 0.4012, 0.4039, 0.9504], ["H", "2i", 0.4235, 0.1125, 0.9045], ["H", "2i", 0.4607, 0.9721, 0.3146], ["Br", "2i", 0.1559, 0.1959, 0.4623], ["Br", "2i", 0.3349, 0.7746, 0.5504]], "relaxed_in": "r²SCAN+rVV10", "starting_structure": "a measured one from the Crystallography Open Database"}, "values": {"mean_charges_e": {"Cu": 0.66, "Fe": 1.41, "C": 0.29, "N": -1.37, "H": 0.1, "Br": -0.06}, "charges_of_unlike_sites_e": {"C1": -0.01, "C2": 0.52, "C3": 0.57, "C4": 0.01, "C5": -0.1, "C6": 0.73, "C7": 0.72, "C8": -0.11, "C9": 0.57, "C10": 0.52, "C11": 0.02, "C12": 0.01, "N1": -1.26, "N2": -1.45, "N3": -1.45, "N4": -1.32, "H1": 0.1, "H2": 0.1, "H3": 0.12, "H4": 0.09, "H5": 0.09, "H6": 0.07, "H7": 0.13, "H8": 0.11}, "mean_basin_volumes_Å3": {"Cu": 14.4, "Fe": 7.7, "C": 10.9, "N": 14.7, "H": 5.7, "Br": 32.5}}, "ground_state": {"method": "r²SCAN+rVV10", "program": "our DFT code", "energy_above_hull_meV_per_atom": 339, "magnetic_order": "none"}, "notes_on_the_results": {"notes": ["The remaining notes are on the crystal's structure and ground state.", "Its volume ends 11% smaller and its cell's a ends 7% shorter than in the measured structure from which it began. The calculation leaves out thermal and zero-point expansion.", "An atom of Fe has a shortest bond of 1.90 Å, against 2.16 in the starting structure. So it may have ended in a lower spin state than the real crystal's, and then the structure, moments and gap aren't the real one's."]}, "run_times": {"this_property": ["Our DFT code, r²SCAN+rVV10 single point with Bader charges (55 atoms, 64 k-points): 80 s on 16 vCPUs (AMD EPYC)."]}}